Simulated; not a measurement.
{"formula": "Ba2Pd3Sn4Bi", "space_group": "P-4m2", "property": "orbital make-up of the electronic states", "method": {"name": "r²SCAN, with Löwdin's projections of the states", "program": "our DFT code", "known_error": "In our tests on 61 crystals, our DFT code and VASP agreed within 0.05 eV on a centre and 1 point on a share nine times in ten, but another choice of orbitals often changes a share by 10 to 60% of itself, and typically moves a centre by 0.1 eV, or by 0.3 for an early metal's d and 0.7 for a metal's p."}, "notes": ["Our DFT code projects the states on free atoms' orbitals, made orthogonal by Löwdin's method, and our own script averages over energy, so counts and shares are approximate.", "A shell's centre is the mean energy of the middle 80% of its filled states, over all its element's atoms, and its marks are the means around their 10% and 90% points. Its count includes its share of the bonds, so a formally empty shell has one too.", "Energies are from the Fermi level, and states are counted down to −12 eV, or −17 for Ba 5p, Sn 5s, Sn 5p, Bi 6s and Bi 6p. A shell may have gaps between its marks, so its centre is a mean and needn't be a level. Weight in a distant band can pull a mark far out, and the centre too.", "Densities of states are of both spins, and are converged to about 5%, except beside narrow peaks and in dips. Those at the Fermi level are averaged over about 0.1 eV, so beside a steep edge they take in its tail.", "The rest of the states lies in shells that aren't named, such as most elements' outer s, or in no orbital, as between the atoms. Most metals' empty p shells aren't projected on, so their neighbours' counts and shares take in part of that weight.", "The empty d shell of Ba is projected on for the shares, and not for the counts.", "The d shell of Ba is wide enough to take in part of the neighbours' states, so its weight at the Fermi level can be too high.", "These states are calculated without spin–orbit coupling, which would split Ba 5p, Bi 6p and Sn 5p."], "structure": {"cell": {"a": 4.808, "c": 11.439}, "sites": [["Ba", "2g", 0, 0.5, 0.2593], ["Pd", "1a", 0, 0, 0], ["Pd", "2g", 0, 0.5, 0.6154], ["Sn", "1c", 0.5, 0.5, 0.5], ["Sn", "1d", 0, 0, 0.5], ["Sn", "2g", 0, 0.5, 0.8478], ["Bi", "1b", 0.5, 0.5, 0]], "relaxed_in": "r²SCAN", "starting_structure": "a calculated one from the Alexandria database"}, "values": {"filled_shells": {"Ba 5p": {"electrons_per_atom": 6.0, "centre_eV": -13.75, "lower_mark_eV": -13.9, "upper_mark_eV": -13.1}, "Pd 4d": {"electrons_per_atom": 9.4, "centre_eV": -3.01, "lower_mark_eV": -4.2, "upper_mark_eV": -1.8}, "Sn 5s": {"electrons_per_atom": 1.6, "centre_eV": -7.27, "lower_mark_eV": -9.2, "upper_mark_eV": -2.2}, "Sn 5p": {"electrons_per_atom": 2.9, "centre_eV": -2.64, "lower_mark_eV": -6.5, "upper_mark_eV": -0.5}, "Bi 6s": {"electrons_per_atom": 1.8, "centre_eV": -11.39, "lower_mark_eV": -12.6, "upper_mark_eV": -4.6}, "Bi 6p": {"electrons_per_atom": 3.3, "centre_eV": -3.74, "lower_mark_eV": -7.9, "upper_mark_eV": -1.1}}, "states_at_the_fermi_level_per_eV_per_atom": 0.45, "mean_states_per_eV_per_atom_in_ranges_from_the_fermi_level": {"−1.5 to 0 eV": 0.5, "−0.3 to 0 eV": 0.42, "0 to 0.3 eV": 0.46, "0 to 1.5 eV": 0.38}, "shares_at_the_fermi_level_percent": {"Sn 5p": 45, "Ba 5d": 21, "Pd 4d": 15, "Sn 5s": 5, "Bi 6p": 5, "Bi 6s": 1, "the rest": 8}, "states_at_the_fermi_level_per_eV_per_atom_of_its_element": {"Ba 5d": 0.46, "Pd 4d": 0.23, "Sn 5s": 0.061, "Sn 5p": 0.5, "Bi 6s": 0.055, "Bi 6p": 0.23}}, "ground_state": {"method": "r²SCAN", "program": "our DFT code", "energy_above_hull_meV_per_atom": 105, "magnetic_order": "none"}, "notes_on_the_results": {"notes": ["Within 1.5 eV of the Fermi level the density of states, per eV and atom and averaged over about 0.1 eV, is highest (0.65) at −0.90 eV. Within 1.5 eV of the Fermi level it is lowest (0.19) at +1.25 eV."]}, "run_times": {"this_property": ["Our DFT code, r²SCAN single point with density of states, 2 runs (10 atoms, 192 k-points, 1,176-point k-mesh for the density of states): 38 to 44 s each on 16 vCPUs (AMD EPYC).", "Of these, the runs added for the analysis of the shells (methods run: r²SCAN) used 10 vCPU-minutes.", "Of these, the runs added for the analysis of the Fermi level (methods run: r²SCAN) used 12 vCPU-minutes.", "A calculation may also rest on runs that weren't added for it."]}}